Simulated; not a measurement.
{"film": "amorphous In–Ga–Zn oxide (In:Ga:Zn = 3:1:1)", "defect": "one added H", "method": "Plane-wave PAW DFT in VASP 6.6.1, with the potentials In_d, Ga_d_GW, Zn, O and H, at 450 eV, in a periodic amorphous cell of about 72 metal atoms, made self-consistent at the one k-point (¼, ¼, ¼). Each run begins with a rough one in PBEsol, which in a charged cell gives a BRMIX warning, as it starts from neutral atoms. Every run is a single point at a structure that r²SCAN relaxed in our DFT code, in a cell that a learned potential had quenched. A defect's structure is a minimum from a search about one site. It needn't be the lowest there, nor its charge the stable one. The cell has one defect for about 100 O, and a uniform background cancels any charge. Its O are matched to the perfect film's by the least movement, which also names any vacant site, and a distance from the defect is from the nearest of that site and its H. r²SCAN and LAK are meta-GGAs, and HSE06 is a screened hybrid. A quadrupole coupling, as NMR sees it, is C_Q = eQV_zz/h, where V_zz is the largest principal value in size of the electric field gradient at the nucleus, with the atoms at rest and no spin. η is that tensor's asymmetry, from 0 to 1, and near 1 the sign of C_Q means little. Q is 2.85783 for ²H, −25.58 for ¹⁷O, 772 for ¹¹⁵In, 107 for ⁷¹Ga and 122 for ⁶⁷Zn, in mb (Pyykkö, Mol. Phys. 116, 1328, 2018), the last good to 8%. The cores are frozen, so their polarisation is left out. The atoms described are any H, any hydroxyl's O, the nearest metal to any H on metal and, where electrons are trapped, the nearby metal or pair of metals whose spheres gain most s electrons in r²SCAN. Beside an H, those must also match the metals that hold the electrons in our DFT code. If that leaves no O or no metal, the most changed one is added, which is that within 4 Å whose 1s level the defect moves most, up or down. In, Ga and Zn count as bonded to O within 2.65, 2.35 and 2.5 Å, and to H within 2.45, 2.2 and 2.25, and H to O within 1.3.", "film's_making": "The film is modelled by 8 cubic, periodic and stoichiometric cells of 168 atoms, with no surface and no hydrogen of their own. A learned potential cooled each from a melt, at 10 K/ps from 1,900 to 700 K, at no pressure. r²SCAN relaxed the cells to zero pressure, though a cube keeps a shear stress of about 1 GPa, and aged them: it put a vacancy (neutral, and +2) or a proton at each O, or a hydride beside each metal atom, relaxed, undid that and relaxed again, and kept any form that was over 0.04 eV lower with no O–O or metal–metal bond. A wider search can still find lower ones. A sputtered or ALD film isn't made so, and its structure may differ.", "known_errors": "Against PySCF's r²SCAN with all electrons in 11 small molecules, the gradients at In, Ga and Zn were on average 10 to 12% too small with the usual potentials, and 2 to 4% with semicore ones, which free the next s and p shells. With either they were about 4% too small at O, and 3% too large at H. In four cells of amorphous InGaZnO₄, semicore potentials raised In's by 10%, Ga's by 9% and Zn's by 4%. No value here is corrected for that. In five defects' cells with the usual potentials, a cutoff of 600 eV or four k-points moved an element's in r²SCAN by under 1% on average. No larger cell was tried, and no second code has repeated a film.", "lab_check": "Against seven measured couplings of Zn, Ga and O in crystalline oxides and hydroxides, r²SCAN's median miss was 20%, which misses our bar of 15%, LAK's 20% and HSE06's 18%. r²SCAN's were 20 to 26% too small at three Ga, 43% at the one Zn, and up to 17% too large at three O. With semicore potentials, which we tried afterwards, its median miss was 18%. We found none at In or H, or in a film.", "series": "Quadrupole couplings: added H atoms in amorphous In–Ga–Zn oxide (In:Ga:Zn = 3:1:1)", "cell": {"name": "cell 3, site 71", "atoms_with_no_defect": "In42 Ga14 Zn14 O98", "side_Å": 13.0, "film's_density_g/cm³": 6.27}, "charge": "−1", "hydrogen_is": "a hydroxyl", "atoms_within_4_Å_of_the_defect_or_described_below,_by_their_numbers_in_this_cell,_xyz_in_Å": "H 168: 0.00 0.00 0.00; O 151: -0.78 0.07 0.57; O 113: 2.30 -0.54 0.23; In 23: -0.97 -1.60 1.91; In 1: -2.73 0.36 -0.33; O 71: 0.13 -2.76 0.26; In 32: 1.70 0.44 2.27; Ga 48: -0.34 -2.48 -1.51; Zn 57: 2.87 1.23 -0.31; O 109: -2.11 -1.97 -1.30; O 88: 0.87 -1.60 -2.63; O 126: 0.19 2.01 -2.61; O 97: 1.13 -1.61 2.73; In 30: 2.14 -2.46 1.01; Zn 66: 0.76 2.83 1.77; O 132: -2.44 2.44 0.11; O 106: 2.23 2.78 0.49; O 128: -3.34 -1.11 1.06; O 93: 2.92 0.51 -2.19; O 96: -2.79 0.49 -2.43; In 9: 1.31 0.49 -3.53", "about_this_form": ["In r²SCAN this form's highest filled level lies over the conduction edge or within 0.3 eV of it, so in a larger cell the band may take its electrons.", "Its H is bonded as at charge +1, and metals nearby trap the two further electrons. Except in Ga-rich films with no In, such forms nearly always lie over their site's form at +1 in HSE06, even with the Fermi level at the conduction edge.", "The film doesn't go back once this defect is undone, so its changes include a lasting rearrangement."], "nuclei": [{"nucleus": "²H of atom 168", "is": "a hydroxyl's H", "neighbours_(and_how_many_O_each_metal_has)": "nearest O at 0.968 and 2.37 Å; its O has In at 2.14 Å (6 O), In at 2.17 Å (6 O)", "C_Q_MHz": {"r²SCAN": 0.294, "LAK": 0.294, "HSE06": 0.295}, "η": {"r²SCAN": 0.04, "LAK": 0.04, "HSE06": 0.04}}, {"nucleus": "¹⁷O of atom 151", "is": "a hydroxyl's O", "neighbours_(and_how_many_O_each_metal_has)": "In at 2.14 Å (6 O), In at 2.17 Å (6 O); H at 0.968 Å", "from_the_defect_Å": 0.97, "in_the_perfect_film": "In at 2.07 Å (5 O), In at 2.12 Å (5 O), In at 2.15 Å (6 O)", "moved_from_there_Å": 0.11, "in_the_perfect_film_in_r²SCAN": {"C_Q_MHz": 5.08, "η": 0.63}, "C_Q_MHz": {"r²SCAN": -6.93, "LAK": -7.18, "HSE06": -6.93}, "η": {"r²SCAN": 0.79, "LAK": 0.72, "HSE06": 0.83}}, {"nucleus": "¹¹⁵In of atom 32", "is": "a metal with a share of the trapped electrons", "neighbours": "O at 2.13, 2.18 and 2.34 Å; nearest metal Zn at 2.61 Å", "from_the_defect_Å": 2.87, "in_the_perfect_film": "O at 2.07, 2.08, 2.11, 2.14 and 2.51 Å; nearest metal Zn at 2.87 Å", "moved_from_there_Å": 3.01, "s_electrons_gained_in_r²SCAN": 0.26, "in_the_perfect_film_in_r²SCAN": {"C_Q_MHz": 219, "η": 0.41}, "C_Q_MHz": {"r²SCAN": 273, "LAK": 279, "HSE06": 284}, "η": {"r²SCAN": 0.71, "LAK": 0.82, "HSE06": 0.76}}], "other_atoms_within_4_Å": {"columns": "the atom (and its neighbours), its distance from the defect in Å, C_Q in MHz in the perfect film in r²SCAN, the same here in r²SCAN, LAK and HSE06, and η here in r²SCAN", "rows": ["O 113 (In3Zn) 2.37 2.24 4.72 4.32 4.93 0.50", "In 23 (6 O) 2.67 99 245 242 254 0.20", "In 1 (6 O, was 5 O) 2.77 183 -174 -171 -183 0.54", "O 71 (In2GaZn) 2.77 -2.75 -2.67 -2.56 -2.79 0.57", "Ga 48 (4 O) 2.92 14.1 -11.3 -11.2 -11.8 0.64", "Zn 57 (4 O) 3.14 -11.7 31.0 31.7 32.0 0.83", "O 109 (In2GaZn, was InGaZn) 3.17 4.42 3.75 3.55 -3.87 0.99", "O 88 (In2Ga) 3.20 4.02 3.67 3.36 3.91 0.83", "O 126 (In3) 3.30 -4.11 2.08 1.82 2.25 0.66", "O 97 (In4, was In3) 3.36 4.78 -1.95 -1.85 -2.19 0.16", "In 30 (6 O) 3.42 83 -143 -144 -152 0.31", "Zn 66 (4 O) 3.42 32.7 33.8 34.7 35.3 0.41", "O 132 (In2Ga) 3.45 5.02 5.65 5.31 5.87 0.46", "O 106 (InZn2) 3.60 3.20 5.13 4.65 5.30 0.57", "O 128 (In4) 3.68 2.75 2.83 2.57 3.05 0.02", "O 93 (In3Zn, was In4) 3.69 2.70 -2.08 -1.94 -2.22 0.86", "O 96 (In2Zn2) 3.73 3.10 2.84 2.55 3.04 0.73", "In 9 (6 O) 3.80 -198 215 212 226 0.18"]}, "run_times": ["r²SCAN ground state, with core levels and field gradients, in VASP, 2 runs (168 to 169 atoms): 531 to 704 s each on 16 vCPUs (Intel Xeon).", "LAK ground state, with core levels and field gradients, in VASP (169 atoms): 1,211 s on 16 vCPUs (AMD EPYC).", "HSE06 ground state, with core levels and field gradients, in VASP (169 atoms): 2,553 s on 16 vCPUs (Intel Xeon)."]}